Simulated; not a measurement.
{"film": "amorphous Sc₂O₃", "guest": "Na", "charge": "+1", "method": "Plane-wave PAW DFT in our DFT code, at Γ, in fixed periodic cells with one added atom of the guest. Many starts were proposed by a learned potential, and r²SCAN found every structure here, with a cutoff of 330 eV, coarse grids and a held total spin. Energies are single points at those structures, with a free spin and the program's search for lower electronic states, in r²SCAN, r²SCAN+rVV10 and PBEsol at 570 eV, and in HSE06 and DD-PBE0 at 510 eV. (The cutoffs are smooth, and the program's warnings quote their upper ends, 10% higher.) Another method may prefer another site, spin or path than r²SCAN's. DD-PBE0 is PBE0 with 1/ε∞ of exact exchange, here 0.23. A full shell with a wide gap was tested for a magnetic state only in r²SCAN. There is no spin–orbit coupling, and no thermal or zero-point term. A cell's highest filled and lowest empty Kohn–Sham levels are given where they lie at the guest, shifted for its images, which can put them outside the gap.", "cells": "The film is modelled by 6 periodic cells, with no surface, which were chosen from 11 for a low energy and a wide gap. First the learned potential PET-MAD-S 1.6 quenched them from the melt at a median rate of about 300 K/ps, with springs to keep hot anions from pairing. r²SCAN, in an earlier build of our DFT code, then aged each by keeping whichever of over 100 local disturbances lowered it, and r²SCAN+rVV10 relaxed it to zero stress. This record uses 2 of them.", "check_against_measurements": "This film and charge haven't been checked. In the method's main check, which it missed, singly charged ions' barriers in SiO₂ and As₂Se₃ were about a quarter too low. Six looser comparisons were from 56% too low to 31% too high, and four disputed or doubtful measurements were missed by factors of 2 to 9.", "known_errors": "Cells' barriers scatter by a median 21% of their mean. A missed chain leaves a barrier too high, and a missed site too low. Searched twice as hard from another seed, 11 barriers under 2.8 eV moved by a mean of 7% (37% at worst). Higher ones are usually too high: 11 moved by a mean of 12% (39% at worst), mostly downwards. The RPA, at r²SCAN's structures, differed from 113 full shells' barriers by a mean of 4%, and VASP's r²SCAN from 14 barriers by 1%. In cells four times as large, 9 barriers at charge +1 moved by a mean of 1.4%, and 3 other saddles weren't found again. Real films have rarer and deeper traps, and other defects, than a few small cells do.", "film_alone": {"atoms_in_a_cell": {"O": 63, "Sc": 42}, "density_g_per_cm3": 3.88, "r²SCAN_permittivity_at_Γ_as_a_median_of_three_cells": {"static": 20.17, "optical": 4.29}, "gap_at_Γ_eV": {"r²SCAN": 4.35, "r²SCAN+rVV10": 4.34, "PBEsol": 3.83, "HSE06": 5.58, "DD-PBE0": 6.14}}, "definitions": "A cell's barrier is the highest top on the lowest chain of hops found that takes the guest from its lowest site to a site at least 10 Å away, and counts from the lowest site. The search, in r²SCAN, pulled the guest from the low sites in many directions, ran elastic bands between some of them, converged the saddles that mattered, and relaxed to both sides of each. The other methods were run only at the first site and r²SCAN's one or two highest tops, so they can miss their own highest. It's that atom's own barrier, with no field and no other defect. The charge is the whole cell's, and the barrier has no correction for its images. The film's strain energy is that of its atoms as they stand, with the guest taken away, over the untouched film. Its lasting change compares the last site with the first, each emptied and relaxed. Two of the film's atoms count as bonded up to 0.33 Å over their covalent radii's sum, unless both are Si, Ge, B or P and they share two or more N, O or C neighbours. A bond is listed as broken or made only if their distance also changes by over 0.5 Å, and a metal's contacts with metals, Si or Ge aren't listed.", "this_charge's_mean_energy_over_the_stablest_at_mid-gap_eV": {"r²SCAN": 0.0, "HSE06": 0.0}, "mean_barrier_eV": {"r²SCAN": 1.95, "r²SCAN+rVV10": 1.96, "PBEsol": 1.82, "HSE06": 1.98, "DD-PBE0": 1.98}, "methods_spread_percent_of_r²SCAN's": 8, "methods_agree_on_the_cells'_order": true, "rates": {"about": "log₁₀ of the rate a second of such a move, from each method's mean barrier, with an assumed prefactor of 10¹³ a second, no field, and the film and the charge unchanged. An error of 0.2 eV is 1.5 powers of ten at 400 °C.", "100 °C": {"r²SCAN": -13.3, "r²SCAN+rVV10": -13.5, "PBEsol": -11.6, "HSE06": -13.7, "DD-PBE0": -13.7, "r²SCAN's_slowest_and_fastest_cells": [-14.0, -12.7]}, "400 °C": {"r²SCAN": -1.6, "r²SCAN+rVV10": -1.7, "PBEsol": -0.6, "HSE06": -1.8, "DD-PBE0": -1.8, "r²SCAN's_slowest_and_fastest_cells": [-2.0, -1.2]}}, "by_cell": {"cell 1": {"search": "200 pulls and 26 bands met 54 sites and 7 converged saddles, in 5,061 force calls, of which the last 3,828 gained little or nothing.", "barrier_eV": {"r²SCAN": 1.9, "r²SCAN+rVV10": 1.91, "PBEsol": 1.71, "HSE06": 1.92, "DD-PBE0": 1.93, "RPA on r²SCAN's orbitals, at Γ only, with a screening cutoff of 400 eV": 1.99}, "r²SCAN": {"lowest_site": {"film's_bonds_changed": "none", "neighbours_Å": "O 2.12, O 2.19, O 2.19, O 2.27, O 2.69", "guest's_Bader_charge_e": 0.84, "cell's_moment_μB": 0, "film's_strain_energy_eV": 0.76, "atoms_within_3.6_Å_of_the_guest_xyz": "O 0.80 0.46 -1.91; O 0.75 1.17 1.69; O 0.46 -2.13 -0.24; O -2.00 -0.34 1.02; O -2.12 1.15 -1.19; Sc 2.09 -1.27 -1.45; Sc -0.38 2.21 -1.78; Sc -0.52 0.14 2.87; Sc -2.24 1.84 0.73; Sc -1.28 -2.44 1.23; O -0.70 3.05 0.08; O 3.11 -0.50 0.24; O -1.77 -1.28 -2.44; Sc -3.11 -0.82 -0.85; Sc 2.73 0.35 2.06; Sc -0.15 -0.39 -3.47; Sc -0.65 -2.99 -1.71; O 1.48 -0.89 3.14"}, "highest_top": {"distance_from_the_lowest_site_Å": 3.8, "film's_bonds_changed_since_then": {"broken": {"Sc–O": 3}, "made": {"Sc–O": 3}}, "neighbours_Å": "O 2.04, O 2.12, O 2.13, O 2.34, O 2.55, Sc 2.60, Sc 2.61, O 2.92", "guest's_Bader_charge_e": 0.83, "cell's_moment_μB": 0, "film's_strain_energy_eV": 1.9, "atoms_within_3.6_Å_of_the_guest_xyz": "O -1.92 -0.57 -0.36; O 0.99 -0.83 -1.67; O 1.67 1.02 0.85; O -0.88 0.33 2.14; O -0.44 2.03 -1.49; Sc -1.96 1.47 0.89; Sc 1.17 -0.59 2.26; Sc 2.69 -0.06 -0.64; Sc -1.10 -1.65 -1.96; O 0.36 -2.34 1.71; Sc 0.99 2.86 -0.23; O -0.60 2.90 1.15; Sc 0.65 0.90 -2.99; O 2.22 1.55 -1.83; O 2.78 -1.53 1.04; Sc -2.78 -2.06 0.53; O -1.06 -0.20 -3.38"}, "hops": [{"top_eV": 0.41, "neighbours_at_the_top_Å": "O 2.05, O 2.07, O 2.33, Sc 2.78, O 2.81, O 2.83, O 2.89", "next_site_eV": 0.15, "neighbours_there_Å": "O 2.10, O 2.13, O 2.25, O 2.31, O 2.32, O 2.88", "guest_moves_Å": 2.0, "film's_largest_move_Å": 0.5, "lesser_sites_passed": 1}, {"top_eV": 1.9, "neighbours_at_the_top_Å": "O 2.04, O 2.12, O 2.13, O 2.34, O 2.55, Sc 2.60, Sc 2.61, O 2.92", "next_site_eV": 0.31, "neighbours_there_Å": "O 2.10, O 2.14, O 2.21, O 2.24", "guest_moves_Å": 4.5, "film's_largest_move_Å": 1.5, "lesser_sites_passed": 1}, {"top_eV": 1.63, "neighbours_at_the_top_Å": "O 2.01, O 2.04, O 2.20, Sc 2.61, O 2.84", "next_site_eV": 0.45, "neighbours_there_Å": "O 2.14, O 2.17, O 2.22, O 2.29, O 2.29", "guest_moves_Å": 4.5, "film's_largest_move_Å": 1.2, "lesser_sites_passed": 1}, {"top_eV": 1.23, "neighbours_at_the_top_Å": "O 2.03, O 2.12, O 2.26, O 2.35, O 2.47, Sc 2.52, O 2.57, Sc 2.70", "next_site_eV": 0.54, "neighbours_there_Å": "O 2.06, O 2.14, O 2.31, O 2.35, O 2.60, O 2.80", "guest_moves_Å": 3.4, "film's_largest_move_Å": 1.7}], "film's_bonds_changed_at_the_end": {"broken": {"Sc–O": 10}, "made": {"Sc–O": 8}}, "lasting_change_in_the_film_eV": 0.36}}, "cell 2": {"search": "19 paths that a learned potential proposed, 253 pulls and 11 bands met 113 sites and 48 converged saddles, in 8,759 force calls, of which the last 3,635 gained little or nothing.", "barrier_eV": {"r²SCAN": 2.0, "r²SCAN+rVV10": 2.0, "PBEsol": 1.94, "HSE06": 2.04, "DD-PBE0": 2.04}, "r²SCAN": {"lowest_site": {"film's_bonds_changed": {"broken": {"Sc–O": 2}, "made": {"Sc–O": 2}}, "neighbours_Å": "O 2.18, O 2.25, O 2.26, O 2.49, O 2.73, O 2.84", "guest's_Bader_charge_e": 0.86, "cell's_moment_μB": 0, "film's_strain_energy_eV": 1.14, "atoms_within_3.6_Å_of_the_guest_xyz": "O 1.17 1.71 0.67; O 0.88 0.17 -2.07; O -0.14 -1.39 1.77; O -2.02 0.33 -1.43; O -2.47 -0.28 1.14; O -0.28 -2.65 -0.97; Sc -1.45 -2.45 0.70; Sc -0.75 1.23 -2.59; O 2.93 -0.87 0.50; Sc 1.01 -1.72 -2.52; Sc 1.83 -1.70 2.08; Sc -2.90 1.47 0.23; Sc 2.94 0.96 1.20; O -1.61 2.76 0.97; Sc 0.13 2.53 2.20; Sc -1.64 -0.45 2.98; O 2.06 0.10 2.86"}, "highest_top": {"distance_from_the_lowest_site_Å": 2.5, "film's_bonds_changed_since_then": {"broken": {"Sc–O": 2}, "made": {"Sc–O": 4}}, "neighbours_Å": "O 2.08, O 2.16, O 2.25, O 2.29, Sc 2.56, O 2.67, O 2.71", "guest's_Bader_charge_e": 0.84, "cell's_moment_μB": 0, "film's_strain_energy_eV": 1.85, "atoms_within_3.6_Å_of_the_guest_xyz": "O -1.33 1.36 0.86; O 1.71 1.30 0.15; O 0.71 -1.28 -1.71; O 0.45 -1.87 1.24; Sc 2.39 -0.27 -0.87; Sc -2.66 -0.02 0.22; O -1.90 -1.59 -1.01; O -0.61 1.31 -2.29; Sc -0.27 -2.78 -0.42; Sc 0.48 2.59 1.15; Sc -1.07 -0.60 -2.76; O -2.35 -1.43 1.69; Sc -0.67 -1.56 2.87"}, "hops": [{"top_eV": 0.94, "neighbours_at_the_top_Å": "O 2.19, O 2.22, O 2.22, O 2.52, O 2.53, O 2.89", "next_site_eV": 0.4, "neighbours_there_Å": "O 2.18, O 2.19, O 2.31, O 2.40, O 2.45, Sc 2.74", "guest_moves_Å": 0.8, "film's_largest_move_Å": 1.5}, {"top_eV": 2.0, "neighbours_at_the_top_Å": "O 2.08, O 2.16, O 2.25, O 2.29, Sc 2.56, O 2.67, O 2.71", "next_site_eV": 0.95, "neighbours_there_Å": "O 2.02, O 2.21, O 2.24, O 2.27, Sc 2.44, O 2.79", "guest_moves_Å": 3.8, "film's_largest_move_Å": 0.4, "lesser_sites_passed": 1}, {"top_eV": 1.3, "neighbours_at_the_top_Å": "O 1.98, O 2.11, O 2.12, O 2.20, Sc 2.48, O 2.87", "next_site_eV": 1.06, "neighbours_there_Å": "O 2.17, O 2.19, O 2.37, O 2.44, O 2.48, Sc 2.71, Sc 2.73, Sc 2.75, O 2.79", "guest_moves_Å": 4.0, "film's_largest_move_Å": 0.4, "lesser_sites_passed": 1}, {"top_eV": 1.88, "neighbours_at_the_top_Å": "O 2.13, O 2.22, O 2.32, O 2.34, Sc 2.67, O 2.77, Sc 2.78, O 2.91, Sc 2.98", "next_site_eV": 1.01, "neighbours_there_Å": "O 2.09, O 2.23, O 2.36, O 2.36, O 2.54, O 2.54, Sc 2.65", "guest_moves_Å": 2.4, "film's_largest_move_Å": 1.6}, {"top_eV": 1.56, "neighbours_at_the_top_Å": "O 2.05, O 2.25, O 2.35, Sc 2.52, O 2.53, O 2.81, O 2.91", "next_site_eV": 0.76, "neighbours_there_Å": "O 2.15, O 2.28, O 2.36, O 2.46, O 2.55, O 2.84, O 2.91", "guest_moves_Å": 2.6, "film's_largest_move_Å": 1.1}], "film's_bonds_changed_at_the_end": {"broken": {"Sc–O": 4}, "made": {"Sc–O": 5}}, "lasting_change_in_the_film_eV": 0.53}}}, "doubts": ["Some of these results are doubtful; see the notes after them."], "notes_on_the_results": {"doubts": ["In cell 2 the guest leaves the film damaged, so a lower way probably exists, which may be a collective one."]}, "run_times": ["further relaxations at one charge, in r²SCAN at the searches' cutoff, in our DFT code, 2 runs (106 atoms): 957 to 1,365 s each on 8 vCPUs (AMD EPYC, Intel Xeon).", "a stretch of the search for hops, in r²SCAN at the searches' cutoff, in our DFT code, 6 runs (106 atoms): 1,654 to 7,547 s each on 16 vCPUs (AMD EPYC, Intel Xeon).", "bands that could complete a lower chain, in r²SCAN at the searches' cutoff, in our DFT code (106 atoms): 31 s on one H100.", "single points in r²SCAN, with the search for lower states, in our DFT code, 8 runs (105 to 106 atoms): 78 to 476 s each on 8 vCPUs (AMD EPYC, AMD EPYC 9755, Intel Xeon).", "single points in r²SCAN, then r²SCAN+rVV10, then PBEsol, with the search for lower states, in our DFT code, 5 runs (106 atoms): 114 to 234 s each on 8 vCPUs (AMD EPYC, AMD EPYC 9755).", "single points in HSE06, then DD-PBE0, with the search for lower states, in our DFT code, 5 runs (106 atoms): 16 to 23 s each on one H100.", "relaxations of the film with the guest taken out, in r²SCAN at the searches' cutoff, in our DFT code, 2 runs (105 atoms): 326 to 746 s each on 4 vCPUs (AMD EPYC 9755, Intel Xeon).", "single point with r²SCAN, then the RPA, in our DFT code, 2 runs (106 atoms): 33 to 34 s each on one H100.", "searches for saddles and their ends with a learned potential, and not DFT, 2 runs (106 atoms): 275 to 450 s each on one shared H100.", "saddles from proposed paths, in r²SCAN at the searches' cutoff, in our DFT code (106 atoms): 5,124 s on 8 vCPUs (AMD EPYC)."]}